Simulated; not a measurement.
{"material": "amorphous SiO₂/largely crystalline HfO₂ with an oxide layer of 75% Ta and 25% Ba", "family": "dipole layers between amorphous silica and largely crystalline hafnia", "design": {"dopant": "Ta", "codopant": "Ba", "share": 25}, "added_cations_1e14_per_cm2": {"Ba": 1.81, "Ta": 5.44}, "method": "Learned potentials made this structure. NEP89 quenched the two films, and PET-MAD relaxed them, and then, with every mass set to 25 u, melted the middle of the stack at 5000 K, held it at 3200 K for 4.5 ps, cooled it to 1400 K in 9 ps and then to 100 K, and relaxed it. r²SCAN at 500 eV (PAW, Γ point, dipole correction) then relaxed it for up to 12 steps, towards 0.12 eV/Å. Atoms tagged 0 stayed where the potentials put them, and those tagged 2 moved as one body. The undoped stacks' and crystalline oxides' values were calculated beforehand in the DFT code, with the same PAW files. A threshold shift is the vacuum step of a blank, which is the same stack with a layer of HfO₂, less this stack's.", "check_against_measurements": "This method missed its check: for six elements, differences between mean shifts were 0.32 V off, where 0.25 was allowed and predicting no change gives 0.44. That supports a large change's direction, and not its size. The other quantities are unchecked. No measured shift was compared for Ba.", "limits": "There is no silicon channel, gate metal or fixed charge, and the layer was put at the interface by hand. The potentials have no explicit long-range electrostatics. PET-MAD's energies favour large dipoles more than r²SCAN's do, so it probably exaggerates differences between layers. The slab's free faces can set its gap. The melt's height is fixed by an assumed volume for each oxide, which the added thickness mostly repeats.", "note": "This is one small glass. Its step scatters from glass to glass by 0.6 to 1.2 V, depending on the layer, so only the mean of many is a prediction. A state's shares are as the DFT code divides it among the atoms, and another division would give other shares.", "zero_of_the_shifts": "The blank only adds HfO₂ to HfO₂, which should shift nothing, yet its vacuum step lies 0.26 ± 0.05 V from that of the stack with no layer, for an unknown cause. So the zero of these shifts is unsure by about that much, and those from the blank were mostly more negative than the measured ones.", "threshold_shift_of_all_cells_V": {"mean": -0.51, "standard_error": 0.082, "cells": 127, "mean_from_the_stack_with_no_layer": -0.246}, "r2SCAN": {"vacuum_step_hafnia_less_silica_eV": -1.249, "slab_gap_eV": 4.047, "highest_filled_state_shares": {"O": 0.95, "Si": 0.0, "Hf": 0.04, "Ta": 0.01, "Ba": 0.0}, "lowest_empty_state_shares": {"O": 0.35, "Si": 0.01, "Hf": 0.02, "Ta": 0.62, "Ba": 0.01}, "threshold_shift_V": -0.377, "largest_force_left_eV_per_angstrom": 0.105, "dopants": {"Ba": {"effective_coordination_number": 6.69, "oxygen_bond_angstrom": 2.799, "share_of_its_oxygens_on_Si": 0.19, "share_of_its_oxygens_on_Hf": 0.75}, "Ta": {"effective_coordination_number": 5.22, "oxygen_bond_angstrom": 1.952, "share_of_its_oxygens_on_Si": 0.18, "share_of_its_oxygens_on_Hf": 0.68}}, "Si_O_Si_bridges": 45, "oxygens_on_one_Si": 6, "O_O_bonds": 0}, "structure_from_the_learned_potentials": {"cell_angstrom": [10.5, 10.5, 30.0], "elements": "O Si O O O O O O O O O O O Si Si Si O O Si Si O O O O Si Si O Si Si O Si O Si O O O O Si O Si Si O O O Si O O O O O Si O O O O O O O Si O Si O Si O O Si Si Si Si O O O O Hf O O O Hf O O O Hf O O Hf O O Hf Hf O O Hf O O O O Hf O O O O Hf Hf O Hf O Hf Hf O Hf O O O Hf O O Hf O O Hf O O O Hf Hf O Hf O O O O Hf Hf O O Hf O O O O O Hf O O Ta O Ta Ta O O O Ba O O O O O O O Ta O Ta O O Ta O O O Ba", "tags": "1001100011101111001100100000111001101100011111010110100111100001110011001211212221112211222111111221212222212112122211212211211122122112211122211111111111111111111111111", "positions_angstrom": [[9.034, 8.724, 10.294], [8.002, 7.991, 6.283], [7.133, 3.147, 7.654], [7.933, 6.492, 9.682], [1.066, 6.005, 10.81], [8.863, 3.274, 5.746], [6.727, 7.056, 5.896], [1.797, 2.548, 8.733], [0.174, 7.445, 12.961], [4.334, 5.064, 13.249], [3.448, 7.033, 10.956], [3.029, 1.208, 6.819], [0.219, 10.133, 13.018], [7.86, 9.603, 11.043], [9.51, 3.449, 11.955], [2.963, 4.992, 14.177], [7.755, 9.486, 5.621], [6.931, 1.698, 5.397], [4.692, 4.61, 11.683], [3.735, 8.344, 11.857], [6.109, 5.636, 8.029], [7.339, 0.576, 7.757], [10.178, 3.416, 10.458], [2.779, 5.827, 8.634], [5.842, 5.8, 6.442], [6.678, 1.872, 8.524], [9.803, 2.257, 8.202], [6.895, 0.259, 6.198], [5.182, 9.232, 9.588], [1.751, 5.397, 13.235], [0.542, 5.969, 12.363], [10.271, 7.116, 8.414], [10.006, 3.238, 6.883], [2.281, 8.849, 12.294], [5.313, 3.15, 11.828], [5.298, 10.439, 6.201], [5.767, 5.472, 10.789], [6.652, 2.28, 11.644], [10.113, 4.796, 7.329], [2.876, 5.554, 7.035], [8.895, 7.682, 9.072], [6.984, 2.087, 10.066], [7.922, 3.181, 12.141], [6.647, 9.875, 9.974], [1.073, 8.762, 13.312], [10.225, 2.174, 12.725], [8.03, 8.326, 7.867], [3.295, 4.514, 10.854], [1.516, 6.285, 6.45], [4.461, 0.672, 16.616], [10.23, 0.746, 11.919], [4.183, 9.732, 8.366], [6.266, 0.928, 12.448], [0.881, 2.665, 6.234], [4.234, 6.1, 6.311], [8.706, 0.423, 11.475], [2.042, 0.754, 15.916], [4.294, 9.515, 10.896], [2.596, 5.855, 10.247], [3.01, 3.944, 6.841], [10.464, 6.344, 6.99], [6.355, 4.455, 5.626], [4.367, 0.51, 7.404], [9.812, 4.927, 12.547], [0.514, 0.983, 10.485], [6.327, 6.29, 9.493], [2.219, 2.569, 7.153], [7.271, 3.165, 6.041], [0.346, 2.282, 9.481], [5.512, 7.679, 9.367], [9.401, 7.14, 5.984], [5.075, 1.674, 8.307], [9.731, 10.212, 18.804], [9.215, 10.12, 24.175], [2.064, 7.15, 18.712], [9.267, 7.627, 19.259], [5.715, 8.656, 22.782], [9.279, 5.979, 20.51], [2.215, 0.879, 22.595], [2.216, 3.405, 22.784], [7.466, 0.913, 24.551], [7.349, 8.382, 18.937], [3.882, 2.025, 20.977], [7.782, 6.771, 17.314], [7.464, 7.538, 23.072], [3.964, 6.164, 24.543], [9.263, 2.38, 19.052], [3.962, 3.312, 19.318], [2.216, 10.122, 24.176], [3.966, 8.972, 24.603], [9.213, 0.874, 22.592], [5.787, 0.562, 20.466], [7.532, 9.947, 20.316], [5.677, 4.47, 18.8], [2.248, 1.969, 18.925], [7.398, 7.192, 20.906], [7.302, 3.068, 18.804], [3.966, 0.914, 24.547], [2.216, 8.654, 22.784], [5.606, 7.196, 18.916], [5.716, 6.13, 22.59], [2.225, 5.922, 20.467], [3.965, 2.289, 23.076], [9.215, 3.4, 22.787], [5.715, 4.873, 24.172], [7.462, 3.724, 24.602], [3.964, 7.54, 23.073], [0.606, 3.34, 19.257], [7.464, 8.972, 24.598], [3.886, 8.561, 19.132], [5.58, 1.973, 19.087], [0.466, 3.721, 24.602], [7.683, 4.721, 20.217], [5.716, 10.123, 24.175], [9.217, 8.651, 22.784], [0.462, 6.162, 24.552], [9.236, 0.799, 20.442], [4.044, 9.994, 20.624], [9.219, 6.123, 22.591], [2.249, 0.645, 20.514], [2.21, 6.128, 22.593], [3.966, 3.723, 24.601], [2.273, 4.521, 19.011], [1.665, 7.286, 16.56], [0.465, 7.534, 23.077], [0.415, 8.61, 17.303], [5.838, 5.795, 20.425], [2.162, 9.694, 19.051], [0.466, 8.971, 24.603], [7.465, 6.165, 24.543], [5.6, 9.727, 18.598], [2.215, 4.872, 24.175], [7.464, 2.286, 23.077], [0.595, 7.337, 20.882], [3.822, 7.342, 20.819], [0.466, 2.286, 23.076], [5.715, 3.406, 22.781], [0.781, 3.104, 17.04], [4.052, 4.796, 20.755], [0.528, 2.024, 20.901], [5.718, 0.88, 22.594], [9.215, 4.871, 24.175], [0.463, 0.911, 24.547], [7.447, 1.969, 20.864], [5.892, 9.866, 13.549], [0.062, 6.088, 16.011], [0.424, 8.75, 19.294], [3.509, 9.91, 15.561], [7.24, 8.984, 12.409], [0.456, 9.989, 20.858], [2.679, 3.466, 14.734], [5.416, 5.821, 16.545], [4.051, 0.066, 13.867], [7.321, 1.515, 17.33], [7.706, 9.321, 17.19], [3.018, 5.978, 15.465], [3.876, 3.361, 17.207], [4.803, 8.2, 13.044], [7.922, 4.064, 16.924], [6.37, 0.061, 16.7], [9.897, 5.084, 18.638], [2.42, 2.579, 16.384], [0.453, 4.748, 20.805], [1.722, 8.709, 14.841], [9.079, 5.522, 17.042], [3.401, 8.457, 16.934], [7.063, 0.236, 14.89], [5.368, 9.089, 15.414], [9.814, 0.434, 16.36]]}, "structure_after_r2SCAN": {"cell_angstrom": [10.5, 10.5, 30.0], "elements": "O Si O O O O O O O O O O O Si Si Si O O Si Si O O O O Si Si O Si Si O Si O Si O O O O Si O Si Si O O O Si O O O O O Si O O O O O O O Si O Si O Si O O Si Si Si Si O O O O Hf O O O Hf O O O Hf O O Hf O O Hf Hf O O Hf O O O O Hf O O O O Hf Hf O Hf O Hf Hf O Hf O O O Hf O O Hf O O Hf O O O Hf Hf O Hf O O O O Hf Hf O O Hf O O O O O Hf O O Ta O Ta Ta O O O Ba O O O O O O O Ta O Ta O O Ta O O O Ba", "tags": "1001100011101111001100100000111001101100011111010110100111100001110011001211212221112211222111111221212222212112122211212211211122122112211122211111111111111111111111111", "positions_angstrom": [[9.045, 8.742, 10.274], [8.002, 7.991, 6.283], [7.133, 3.147, 7.654], [7.95, 6.491, 9.683], [1.06, 6.03, 10.737], [8.863, 3.274, 5.746], [6.727, 7.056, 5.896], [1.797, 2.548, 8.733], [0.148, 7.506, 12.821], [4.397, 5.177, 13.184], [3.483, 7.045, 10.892], [3.029, 1.208, 6.819], [0.2, 10.178, 12.953], [7.86, 9.633, 10.984], [9.514, 3.49, 11.923], [3.003, 5.049, 14.072], [7.755, 9.486, 5.621], [6.931, 1.698, 5.397], [4.707, 4.658, 11.646], [3.708, 8.362, 11.794], [6.109, 5.636, 8.029], [7.339, 0.576, 7.757], [10.186, 3.435, 10.435], [2.779, 5.827, 8.634], [5.842, 5.8, 6.442], [6.678, 1.872, 8.524], [9.803, 2.257, 8.202], [6.895, 0.259, 6.198], [5.226, 9.246, 9.555], [1.806, 5.519, 13.13], [0.552, 6.017, 12.29], [10.271, 7.116, 8.414], [10.006, 3.238, 6.883], [2.207, 8.908, 11.993], [5.324, 3.202, 11.812], [5.298, 10.439, 6.201], [5.787, 5.5, 10.759], [6.664, 2.361, 11.579], [10.113, 4.796, 7.329], [2.876, 5.554, 7.035], [8.895, 7.682, 9.072], [7.045, 2.188, 10.022], [7.928, 3.236, 12.128], [6.683, 9.918, 9.883], [1.079, 8.81, 13.104], [10.205, 2.202, 12.696], [8.03, 8.326, 7.867], [3.299, 4.529, 10.842], [1.516, 6.285, 6.45], [4.388, 1.057, 16.23], [10.213, 0.788, 11.864], [4.183, 9.732, 8.366], [6.242, 0.941, 12.185], [0.881, 2.665, 6.234], [4.234, 6.1, 6.311], [8.697, 0.453, 11.43], [2.011, 0.864, 15.624], [4.419, 9.523, 10.916], [2.6, 5.865, 10.231], [3.01, 3.944, 6.841], [10.464, 6.344, 6.99], [6.355, 4.455, 5.626], [4.367, 0.51, 7.404], [9.835, 4.965, 12.506], [0.516, 0.998, 10.453], [6.347, 6.306, 9.474], [2.219, 2.569, 7.153], [7.271, 3.165, 6.041], [0.348, 2.296, 9.464], [5.552, 7.7, 9.328], [9.401, 7.14, 5.984], [5.075, 1.674, 8.307], [9.927, 10.616, 18.347], [9.379, 10.504, 23.724], [2.214, 7.458, 18.362], [9.387, 8.029, 18.854], [5.879, 9.04, 22.331], [9.433, 6.366, 20.074], [2.379, 1.263, 22.144], [2.38, 3.788, 22.332], [7.63, 1.297, 24.1], [7.485, 8.76, 18.464], [4.041, 2.393, 20.524], [7.92, 7.227, 16.87], [7.628, 7.922, 22.621], [4.128, 6.548, 24.092], [9.394, 2.774, 18.629], [4.158, 3.697, 18.88], [2.38, 10.505, 23.726], [4.13, 9.356, 24.152], [9.377, 1.258, 22.141], [5.938, 0.936, 20.04], [7.692, 10.349, 19.834], [5.848, 4.846, 18.376], [2.489, 2.263, 18.411], [7.538, 7.582, 20.466], [7.449, 3.451, 18.368], [4.13, 1.298, 24.096], [2.38, 9.038, 22.333], [5.751, 7.568, 18.47], [5.88, 6.514, 22.139], [2.376, 6.246, 20.061], [4.129, 2.673, 22.625], [9.379, 3.783, 22.336], [5.88, 5.257, 23.721], [7.626, 4.108, 24.151], [4.128, 7.924, 22.622], [0.747, 3.701, 18.793], [7.628, 9.356, 24.147], [4.036, 8.896, 18.746], [5.745, 2.312, 18.63], [0.631, 4.105, 24.151], [7.849, 5.12, 19.77], [5.88, 10.506, 23.724], [9.381, 9.035, 22.333], [0.627, 6.546, 24.101], [9.394, 1.173, 19.985], [4.195, 10.352, 20.218], [9.383, 6.507, 22.14], [2.417, 0.994, 20.071], [2.374, 6.512, 22.142], [4.13, 4.107, 24.15], [2.431, 4.836, 18.612], [1.791, 7.457, 16.282], [0.629, 7.918, 22.626], [0.53, 8.85, 16.919], [5.998, 6.188, 19.988], [2.319, 10.029, 18.626], [0.63, 9.354, 24.152], [7.629, 6.549, 24.092], [5.695, 10.109, 18.184], [2.379, 5.256, 23.724], [7.628, 2.67, 22.626], [0.742, 7.717, 20.45], [3.996, 7.7, 20.409], [0.63, 2.67, 22.625], [5.879, 3.79, 22.33], [0.965, 3.326, 16.685], [4.222, 5.176, 20.321], [0.73, 2.399, 20.418], [5.882, 1.264, 22.144], [9.38, 5.255, 23.724], [0.627, 1.295, 24.096], [7.591, 2.354, 20.421], [5.837, 9.969, 13.342], [0.176, 6.381, 15.554], [0.566, 9.114, 18.87], [3.461, 10.123, 15.262], [7.192, 8.975, 12.311], [0.606, 10.371, 20.435], [2.758, 3.506, 14.518], [5.586, 6.155, 16.041], [3.995, 0.173, 13.545], [7.438, 1.977, 16.829], [7.789, 9.817, 16.792], [3.076, 6.07, 15.327], [4.073, 3.702, 16.808], [4.672, 8.216, 13.067], [8.052, 4.499, 16.506], [6.385, 0.526, 16.369], [10.074, 5.499, 18.196], [2.643, 2.641, 16.232], [0.591, 5.12, 20.363], [1.853, 8.789, 14.554], [9.203, 5.944, 16.627], [3.501, 8.679, 16.592], [6.993, 0.583, 14.542], [5.423, 9.416, 15.228], [9.834, 0.779, 15.858]]}, "run_times": ["melt and quench of 2 cells with the learned potential PET-MAD, 64 runs (169 atoms): 2,035 to 5,130 s each on 4 vCPUs (AMD EPYC, Intel Xeon).", "r²SCAN relaxation, 128 runs (169 atoms): 124 to 1,449 s each on 16 vCPUs (AMD EPYC, Intel Xeon).", "HSE06 single point, 4 runs (169 atoms): 440 to 736 s each on 16 vCPUs (AMD EPYC, Intel Xeon)."]}